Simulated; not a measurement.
{"formula": "Pd2CuGe4", "space_group": "R-3m", "property": "Bader charges", "method": {"name": "r²SCAN, with Bader's analysis of the density", "program": "our DFT code", "known_error": "In our tests on over 100 crystals, our DFT code's and VASP's mean charges of an element differed by 0.01 e in the median, and by about 0.3 e at most, in perchlorates, where our DFT code's match a calculation with all the electrons."}, "notes": ["Sites are numbered by element in the order of the structure's list, and are given only where an element's atoms differ by 0.05 e or more.", "A Bader charge is not an oxidation state: in a salt it's usually smaller, and in an alloy it also counts how the atoms share the space.", "Our own script averages the atoms' charges, and gives any maximum of the density on a bond between two like atoms of a non-metal or metalloid to those atoms.", "Electrons between the atoms, as in an electride, count as an atom's unless the density has a maximum there."], "structure": {"cell": {"a": 3.934, "c": 26.588}, "sites": [["Pd", "6c", 0, 0, 0.0969], ["Cu", "3a", 0, 0, 0], ["Ge", "6c", 0, 0, 0.1961], ["Ge", "6c", 0, 0, 0.3773]], "relaxed_in": "r²SCAN", "starting_structure": "a calculated one from the Alexandria database"}, "values": {"mean_charges_e": {"Pd": -0.49, "Cu": -0.02, "Ge": 0.25}, "charges_of_unlike_sites_e": {"Ge1": 0.32, "Ge2": 0.18}, "mean_basin_volumes_Å3": {"Pd": 18.1, "Cu": 13.0, "Ge": 17.4}}, "ground_state": {"method": "r²SCAN", "program": "our DFT code", "energy_above_hull_meV_per_atom": 141, "magnetic_order": "none"}, "run_times": {"this_property": ["Our DFT code, r²SCAN single point with Bader charges (7 atoms, 800 k-points): 33 s on 4 vCPUs (Intel Xeon)."]}}